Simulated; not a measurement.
{"material": "amorphous Si₀.₇Zr₀.₃O₂ on monolayer MoS₂", "family": "amorphous insulators on monolayer channels", "design": {"channel": "MoS2", "host": "Si", "guest": "Zr", "share": 0.3, "nitrogen": 0}, "what": "one periodic stack of amorphous Si₀.₇Zr₀.₃O₂ and monolayer MoS₂, with two interfaces", "formula": "Mo12Zr12H8O84S24Si28", "method": "A stack is periodic, with one perfect trigonal prismatic sheet of 12 formula units between the two faces of a film of the insulator. The film was melted and quenched alone by the learned potential PET-MAD, with every mass set to 25 u, and four hydrogens on each face, which extra anions balance (two H₂O in an oxide). Restraints kept it within 21 Å, the anions apart, and each hydrogen on an anion near its face. That potential, with D3's dispersion, laid the sheet on the film and set the stack's height. Then r²SCAN+rVV10 relaxed its atoms for up to about eight steps at Γ, and r²SCAN at one other k-point lined up the sheet and the film's middle by the potentials at their atoms. The insulator's edges are medians over 6 cells of the glass alone, which PET-MAD quenched and r²SCAN relaxed. They are from PBE0 with 1/ε∞ of exact exchange, in one snapshot of PET-MAD's zero-point and 300 K vibrations. The sheet is cut from the 2H crystal, as r²SCAN+rVV10 relaxes that. Its edges are the free sheet's in HSE06, each moved as spin–orbit coupling moves r²SCAN's. The code is our DFT code, but for the crystal, the spin–orbit shifts and the glass's ε∞, which are VASP's.", "check_against_measurements": {"summary": "This method failed its check, against 20 barriers for holes by photoemission on MoS₂ and WS₂ of one or more layers. A change of insulator was 1.31 eV off (root mean square), where 0.5 was allowed and predicting no change gives 1.28. The values were 1.0 eV off, and the worst, one each of TiO₂ and ZnO, 2.5 eV. Three changes of channel on silica were 0.95 eV off, against 0.57. Six conduction edges by internal photoemission were from 0.4 eV too low to 1.4 eV too high. These figures are from before hydrogen was tethered to the anions in the melt. The channel's gap, which the barrier for electrons subtracts, is unchecked, as are the density, the permittivity and the bonds.", "properties": {}}, "caveats": ["The barriers rest on the dipoles of the film's faces, which the potential and the assumed amount of hydrogen set, and the standard errors leave that out. The potential feels no long-range field, and nothing keeps a film unpolarised. So a stack's barriers are for the film's middle, between faces whose own can differ by 2 eV. An insulator that is grown on a sheet may meet it quite differently, and its screening of the sheet's gap isn't included.", "A stack has a gap if r²SCAN gives it over 0.3 eV at its one k-point. The others are averaged in, and the mean is unsound if they are the majority.", "By our own rule, a cell is partly crystallised if its cations' strongest Bragg peak is over half a perfect crystal's. Glassy ones have 0.15 to 0.4 of it, and some lie between.", "The hybrid's gaps of these glasses can miss those of real films by about 2 eV either way. Silica's is 9.9 eV against a measured 8.9 (Afanas'ev and Stesmans, 2000).", "The quick quench leaves defects in some films, such as molecules of water, or silicon with under four anions."], "against_photoemission": "This very pair wasn't compared. In the check's SiO₂ on monolayer MoS₂, the insulator's conduction edge over the channel's valence edge is 1.41 eV above one group's measured value. In the check's SiO₂ on multilayer MoS₂, the insulator's conduction edge over the channel's valence edge is 0.97 eV above one group's measured value. This design may miss by another amount.", "this_stack": {"electron_barrier_ev": 1.655, "hole_barrier_ev": 4.448, "r2scan_gap_at_one_k_point_ev": 2.115}, "mean_of_all_stacks": {"electron_barrier_ev": 2.705, "hole_barrier_ev": 3.397, "percent_with_a_gap": 100.0}, "partly_crystallised": false, "strongest_bragg_peak_of_the_cations": 0.205, "closest_pair_across_without_hydrogen": {"atoms": "S–O", "angstrom": 2.8}, "hydrogens_on_no_anion": 0, "oxygens_with_two_or_more_hydrogens": 0, "silicons_with_under_four_anions": 0, "quench_ps": 14.1, "structure_from_learned_potential": {"lattice_angstrom": [[11.0, 0.0, 0.0], [-5.5, 9.526, 0.0], [0.0, 0.0, 26.234]], "sites_fractional": [["Mo", 0.1596, 0.6613, 0.0656], ["S", 0.8263, 0.3276, 0.0062], ["S", 0.8294, 0.3303, 0.1242], ["Mo", 0.325, 0.9943, 0.0654], ["S", 0.9938, 0.6625, 0.0064], ["S", 0.993, 0.6619, 0.1247], ["Mo", 0.1593, 0.1614, 0.0656], ["S", 0.826, 0.8286, 0.0069], ["S", 0.8263, 0.827, 0.1254], ["Mo", 0.3257, 0.4949, 0.0658], ["S", 0.9924, 0.1607, 0.0066], ["S", 0.9944, 0.1634, 0.1253], ["Mo", 0.4914, 0.8265, 0.0668], ["S", 0.1603, 0.4955, 0.0062], ["S", 0.1594, 0.4952, 0.125], ["Mo", 0.4913, 0.3275, 0.0651], ["S", 0.1591, 0.9949, 0.0063], ["S", 0.1595, 0.9953, 0.1249], ["Mo", 0.659, 0.6616, 0.0658], ["S", 0.325, 0.3284, 0.0061], ["S", 0.3257, 0.3282, 0.1249], ["Mo", 0.8279, 0.9949, 0.0667], ["S", 0.4927, 0.6621, 0.0068], ["S", 0.4924, 0.6602, 0.1256], ["Mo", 0.6599, 0.1632, 0.0663], ["S", 0.327, 0.8279, 0.0067], ["S", 0.3247, 0.8284, 0.1253], ["Mo", 0.8268, 0.4951, 0.0652], ["S", 0.4929, 0.1609, 0.0061], ["S", 0.4907, 0.1612, 0.1243], ["Mo", 0.993, 0.8284, 0.0657], ["S", 0.6591, 0.4955, 0.0061], ["S", 0.658, 0.4938, 0.1241], ["Mo", 0.9943, 0.3291, 0.0652], ["S", 0.6596, 0.9947, 0.0092], ["S", 0.6599, 0.9961, 0.1257], ["O", 0.0553, 0.2399, 0.7412], ["O", 0.3098, 0.067, 0.6147], ["O", 0.4271, 0.3721, 0.8175], ["O", 0.3955, 0.1831, 0.244], ["O", 0.9819, 0.2997, 0.2541], ["O", 0.865, 0.0664, 0.5573], ["O", 0.5751, 0.4228, 0.6103], ["Si", 0.0647, 0.3635, 0.7809], ["Si", 0.1117, 0.6425, 0.7466], ["O", 0.9547, 0.0718, 0.664], ["O", 0.2831, 0.4529, 0.5725], ["O", 0.9302, 0.9936, 0.4708], ["O", 0.6729, 0.8417, 0.6245], ["O", 0.612, 0.9309, 0.3474], ["Zr", 0.2325, 0.9922, 0.5425], ["O", 0.398, 0.5688, 0.6546], ["Si", 0.5556, 0.3839, 0.7829], ["Si", 0.407, 0.8698, 0.7455], ["O", 0.3082, 0.4844, 0.4749], ["O", 0.1835, 0.3771, 0.8206], ["O", 0.1221, 0.792, 0.5668], ["Si", 0.1709, 0.6718, 0.558], ["O", 0.5552, 0.1432, 0.3089], ["O", 0.0989, 0.4712, 0.3367], ["Zr", 0.9498, 0.6264, 0.6294], ["O", 0.5722, 0.0136, 0.4479], ["O", 0.6414, 0.7313, 0.2942], ["O", 0.6942, 0.5499, 0.7872], ["O", 0.6627, 0.4737, 0.5159], ["Si", 0.9959, 0.0805, 0.5223], ["Zr", 0.1993, 0.9335, 0.675], ["Si", 0.4681, 0.6381, 0.7117], ["O", 0.6695, 0.244, 0.2116], ["Si", 0.7552, 0.1243, 0.5505], ["Si", 0.7715, 0.3996, 0.3657], ["Si", 0.4928, 0.5794, 0.295], ["O", 0.3732, 0.9606, 0.7065], ["O", 0.864, 0.9754, 0.3063], ["O", 0.7745, 0.5096, 0.2281], ["Si", 0.6534, 0.5459, 0.5687], ["O", 0.1167, 0.4973, 0.7427], ["Zr", 0.8767, 0.9045, 0.6189], ["Si", 0.31, 0.6314, 0.4663], ["O", 0.3167, 0.7316, 0.589], ["O", 0.6521, 0.7606, 0.8113], ["O", 0.408, 0.5833, 0.8593], ["Zr", 0.4645, 0.2657, 0.6563], ["Zr", 0.0191, 0.0219, 0.773], ["O", 0.8819, 0.818, 0.7591], ["O", 0.5042, 0.3459, 0.7252], ["O", 0.8731, 0.5457, 0.393], ["O", 0.6684, 0.9955, 0.8943], ["O", 0.6333, 0.4038, 0.3439], ["O", 0.5499, 0.2187, 0.4836], ["O", 0.1707, 0.047, 0.722], ["O", 0.1839, 0.6306, 0.4994], ["Si", 0.4831, 0.3797, 0.3702], ["Zr", 0.8344, 0.4535, 0.8223], ["O", 0.9863, 0.8294, 0.6524], ["O", 0.7821, 0.205, 0.4967], ["O", 0.9267, 0.3395, 0.8099], ["O", 0.864, 0.0518, 0.7983], ["O", 0.0401, 0.9958, 0.5627], ["O", 0.7274, 0.2733, 0.4059], ["O", 0.0472, 0.0198, 0.3817], ["Si", 0.5407, 0.9907, 0.3053], ["O", 0.4549, 0.7582, 0.496], ["Si", 0.6935, 0.8944, 0.3014], ["O", 0.4582, 0.7783, 0.7113], ["Si", 0.5273, 0.3529, 0.4865], ["O", 0.1184, 0.0363, 0.8351], ["Si", 0.2659, 0.4125, 0.633], ["O", 0.9868, 0.7939, 0.4352], ["Si", 0.9765, 0.7115, 0.3816], ["O", 0.1053, 0.7022, 0.6891], ["O", 0.2577, 0.7597, 0.7727], ["O", 0.821, 0.4436, 0.6583], ["O", 0.3673, 0.2234, 0.3542], ["Si", 0.7205, 0.7052, 0.7687], ["O", 0.7814, 0.233, 0.5943], ["O", 0.8059, 0.6667, 0.5894], ["Zr", 0.6031, 0.3408, 0.2595], ["O", 0.0438, 0.567, 0.2569], ["O", 0.512, 0.4709, 0.2597], ["O", 0.5255, 0.9585, 0.7863], ["Si", 0.4918, 0.9222, 0.4973], ["O", 0.2953, 0.2914, 0.6468], ["Si", 0.3519, 0.4671, 0.8147], ["O", 0.1792, 0.0356, 0.4738], ["Zr", 0.2552, 0.6704, 0.3369], ["O", 0.6335, 0.9671, 0.2593], ["O", 0.8513, 0.2343, 0.6891], ["O", 0.9771, 0.6108, 0.7797], ["O", 0.1054, 0.36, 0.6495], ["Si", 0.9814, 0.9371, 0.3272], ["Si", 0.9899, 0.4227, 0.2901], ["Si", 0.9925, 0.2264, 0.683], ["O", 0.562, 0.6186, 0.5538], ["O", 0.3678, 0.8929, 0.3053], ["O", 0.1127, 0.9856, 0.29], ["Si", 0.2728, 0.3714, 0.5194], ["O", 0.6002, 0.976, 0.5476], ["O", 0.0383, 0.5443, 0.586], ["O", 0.3729, 0.6236, 0.29], ["O", 0.8534, 0.5066, 0.8924], ["Zr", 0.3211, 0.071, 0.3018], ["O", 0.832, 0.3724, 0.3136], ["O", 0.5968, 0.1909, 0.6617], ["O", 0.3821, 0.5322, 0.7568], ["O", 0.6331, 0.3069, 0.8069], ["Si", 0.0395, 0.9603, 0.4385], ["Si", 0.7603, 0.2759, 0.652], ["Si", 0.6611, 0.1831, 0.4559], ["O", 0.4649, 0.5089, 0.353], ["O", 0.3595, 0.9371, 0.5107], ["O", 0.5145, 0.3999, 0.4306], ["O", 0.9053, 0.7698, 0.3406], ["Zr", 0.6774, 0.9534, 0.8247], ["O", 0.1258, 0.7443, 0.361], ["O", 0.6302, 0.6747, 0.7153], ["O", 0.3798, 0.3075, 0.5177], ["Zr", 0.4993, 0.7347, 0.5871], ["O", 0.114, 0.2417, 0.5152], ["O", 0.3189, 0.6724, 0.4083], ["H", 0.9697, 0.5885, 0.2488], ["H", 0.8135, 0.4691, 0.2053], ["H", 0.9538, 0.2096, 0.2692], ["H", 0.6555, 0.1511, 0.2168], ["H", 0.5074, 0.6498, 0.8554], ["H", 0.668, 0.0147, 0.93], ["H", 0.8904, 0.5508, 0.9246], ["H", 0.2118, 0.0587, 0.8437]]}, "structure_after_r2scan": {"lattice_angstrom": [[11.0, 0.0, 0.0], [-5.5, 9.526, 0.0], [0.0, 0.0, 26.234]], "sites_fractional": [["Mo", 0.1582, 0.6165, 0.0646], ["S", 0.8243, 0.2837, 0.0051], ["S", 0.8276, 0.2839, 0.1239], ["Mo", 0.324, 0.9493, 0.0644], ["S", 0.9905, 0.6166, 0.0058], ["S", 0.9918, 0.6167, 0.1244], ["Mo", 0.1581, 0.117, 0.0648], ["S", 0.8242, 0.7836, 0.0056], ["S", 0.8249, 0.7836, 0.1251], ["Mo", 0.3249, 0.4503, 0.0647], ["S", 0.9912, 0.116, 0.0052], ["S", 0.9923, 0.118, 0.1245], ["Mo", 0.4906, 0.7829, 0.0653], ["S", 0.1589, 0.4506, 0.0049], ["S", 0.1582, 0.4501, 0.1242], ["Mo", 0.4905, 0.2828, 0.065], ["S", 0.1573, 0.9498, 0.0052], ["S", 0.1582, 0.9503, 0.1244], ["Mo", 0.6578, 0.6172, 0.0653], ["S", 0.3247, 0.2835, 0.0053], ["S", 0.3241, 0.2836, 0.1245], ["Mo", 0.8255, 0.9504, 0.0654], ["S", 0.492, 0.6174, 0.0055], ["S", 0.4906, 0.6166, 0.1249], ["Mo", 0.6582, 0.1179, 0.0652], ["S", 0.3249, 0.7829, 0.0052], ["S", 0.3238, 0.783, 0.1245], ["Mo", 0.8239, 0.4494, 0.0652], ["S", 0.4914, 0.1169, 0.0053], ["S", 0.489, 0.1147, 0.124], ["Mo", 0.9908, 0.7837, 0.0651], ["S", 0.6573, 0.4501, 0.0057], ["S", 0.6563, 0.4495, 0.1246], ["Mo", 0.9922, 0.2838, 0.0642], ["S", 0.6581, 0.9503, 0.0068], ["S", 0.658, 0.9506, 0.1248], ["O", 0.0655, 0.2561, 0.74], ["O", 0.3174, 0.0817, 0.6124], ["O", 0.4376, 0.3984, 0.8209], ["O", 0.393, 0.1981, 0.2435], ["O", 0.9916, 0.3123, 0.259], ["O", 0.8644, 0.0823, 0.5592], ["O", 0.577, 0.4336, 0.6118], ["Si", 0.0702, 0.3766, 0.7801], ["Si", 0.1115, 0.651, 0.7449], ["O", 0.9568, 0.0805, 0.6668], ["O", 0.2784, 0.4706, 0.5713], ["O", 0.9275, 0.0069, 0.4723], ["O", 0.6748, 0.8563, 0.6234], ["O", 0.6117, 0.9495, 0.3474], ["Zr", 0.2352, 0.0091, 0.5411], ["O", 0.3914, 0.5793, 0.655], ["Si", 0.5535, 0.3943, 0.7834], ["Si", 0.4084, 0.8786, 0.7453], ["O", 0.3032, 0.4981, 0.4732], ["O", 0.1885, 0.3966, 0.8209], ["O", 0.1245, 0.8098, 0.5685], ["Si", 0.1703, 0.6877, 0.5579], ["O", 0.556, 0.1604, 0.3076], ["O", 0.112, 0.4781, 0.3445], ["Zr", 0.9464, 0.6364, 0.6295], ["O", 0.5705, 0.0285, 0.449], ["O", 0.6429, 0.7492, 0.295], ["O", 0.6982, 0.5562, 0.783], ["O", 0.6596, 0.4877, 0.5165], ["Si", 0.9942, 0.0953, 0.5235], ["Zr", 0.2049, 0.9396, 0.6704], ["Si", 0.4688, 0.6476, 0.7113], ["O", 0.6664, 0.2622, 0.2094], ["Si", 0.7515, 0.1368, 0.5523], ["Si", 0.7725, 0.4134, 0.3673], ["Si", 0.4958, 0.5968, 0.2958], ["O", 0.3751, 0.9656, 0.7042], ["O", 0.864, 0.9933, 0.3072], ["O", 0.794, 0.5234, 0.2401], ["Si", 0.6496, 0.5569, 0.57], ["O", 0.1172, 0.5065, 0.7403], ["Zr", 0.8778, 0.9148, 0.6192], ["Si", 0.3089, 0.6474, 0.4653], ["O", 0.3145, 0.7454, 0.5901], ["O", 0.6552, 0.7655, 0.8063], ["O", 0.4064, 0.6049, 0.8607], ["Zr", 0.4585, 0.2759, 0.6577], ["Zr", 0.0141, 0.0277, 0.762], ["O", 0.884, 0.8201, 0.7519], ["O", 0.49, 0.354, 0.7269], ["O", 0.8738, 0.5621, 0.3932], ["O", 0.7157, 0.0097, 0.8894], ["O", 0.6376, 0.4183, 0.3425], ["O", 0.5415, 0.2278, 0.4887], ["O", 0.18, 0.0584, 0.7159], ["O", 0.1845, 0.6476, 0.4994], ["Si", 0.4874, 0.3946, 0.3694], ["Zr", 0.8331, 0.4576, 0.8196], ["O", 0.9877, 0.8405, 0.6519], ["O", 0.7781, 0.2193, 0.499], ["O", 0.9276, 0.3445, 0.8077], ["O", 0.8476, 0.0483, 0.7785], ["O", 0.0406, 0.0106, 0.5633], ["O", 0.7166, 0.2932, 0.4107], ["O", 0.0444, 0.0361, 0.3826], ["Si", 0.5407, 0.0073, 0.3042], ["O", 0.4546, 0.7698, 0.4967], ["Si", 0.6937, 0.9119, 0.3017], ["O", 0.4683, 0.7929, 0.7119], ["Si", 0.5242, 0.3661, 0.4872], ["O", 0.0961, 0.0469, 0.8274], ["Si", 0.262, 0.4254, 0.6314], ["O", 0.9849, 0.8095, 0.4363], ["Si", 0.9765, 0.7284, 0.3824], ["O", 0.1055, 0.7103, 0.6875], ["O", 0.2578, 0.7665, 0.7709], ["O", 0.8234, 0.4555, 0.6609], ["O", 0.3699, 0.2396, 0.353], ["Si", 0.7231, 0.7102, 0.764], ["O", 0.7696, 0.2411, 0.5966], ["O", 0.803, 0.6797, 0.5898], ["Zr", 0.6007, 0.3556, 0.2581], ["O", 0.0572, 0.5809, 0.2701], ["O", 0.5152, 0.4887, 0.26], ["O", 0.52, 0.9653, 0.7886], ["Si", 0.4898, 0.9332, 0.4975], ["O", 0.2923, 0.303, 0.6424], ["Si", 0.3575, 0.4882, 0.8163], ["O", 0.1784, 0.053, 0.4736], ["Zr", 0.2509, 0.6839, 0.3357], ["O", 0.6344, 0.9833, 0.2589], ["O", 0.8498, 0.2421, 0.69], ["O", 0.9772, 0.6183, 0.7782], ["O", 0.1, 0.3682, 0.6476], ["Si", 0.9802, 0.9536, 0.3278], ["Si", 0.9993, 0.4274, 0.2989], ["Si", 0.9922, 0.2371, 0.6833], ["O", 0.5553, 0.6272, 0.5564], ["O", 0.368, 0.9088, 0.3041], ["O", 0.1115, 0.0021, 0.2908], ["Si", 0.269, 0.3879, 0.5185], ["O", 0.597, 0.9879, 0.5483], ["O", 0.0352, 0.5585, 0.5846], ["O", 0.3744, 0.6389, 0.2912], ["O", 0.853, 0.5148, 0.8888], ["Zr", 0.3196, 0.0846, 0.3007], ["O", 0.8419, 0.3702, 0.3225], ["O", 0.595, 0.2072, 0.6674], ["O", 0.3838, 0.5475, 0.7577], ["O", 0.629, 0.3136, 0.8058], ["Si", 0.0368, 0.9756, 0.439], ["Si", 0.7572, 0.2868, 0.655], ["Si", 0.655, 0.1972, 0.4591], ["O", 0.4722, 0.5266, 0.3537], ["O", 0.3546, 0.9434, 0.5103], ["O", 0.5179, 0.4097, 0.4301], ["O", 0.9051, 0.7867, 0.3417], ["Zr", 0.6817, 0.958, 0.8192], ["O", 0.1275, 0.7628, 0.363], ["O", 0.6284, 0.6756, 0.7111], ["O", 0.377, 0.3256, 0.5175], ["Zr", 0.4983, 0.7499, 0.5875], ["O", 0.1106, 0.2567, 0.5156], ["O", 0.322, 0.6955, 0.4081], ["H", 0.981, 0.598, 0.2595], ["H", 0.8266, 0.4884, 0.2127], ["H", 0.9596, 0.2182, 0.2708], ["H", 0.6672, 0.1762, 0.2151], ["H", 0.5048, 0.65, 0.8689], ["H", 0.7036, 0.0047, 0.9259], ["H", 0.8984, 0.5499, 0.9213], ["H", 0.1576, 0.0524, 0.8543]]}, "definitions": "The barrier for holes is the channel's valence edge less the insulator's, and that for electrons is the insulator's conduction edge less the channel's. By our own rule, the glass's valence edge passes over one filled level for every 20 anions, which in oxides usually puts it 0.2 to 0.7 eV under the highest, and with nitrogen can put it further. Its conduction edge passes over up to as many empty levels that are spread over fewer than ten atoms.", "run_times": ["r²SCAN and HSE06 on the channel in our DFT code, 2 runs (3 to 12 atoms): 8 to 30 s each on 16 vCPUs (AMD EPYC, Intel Xeon).", "melt, quench and vibrations of the glass with PET-MAD, 6 runs (111 atoms): 1,100 to 2,789 s each on 4 vCPUs (AMD EPYC, Intel Xeon).", "r²SCAN relaxation of the glass in our DFT code, 6 runs (111 atoms): 137 to 367 s each on 16 vCPUs (AMD EPYC, Intel Xeon).", "levels of the glass in our DFT code, once with HSE06 and twice with dielectric-dependent PBE0, 6 runs (111 atoms): 236 to 490 s each on 16 vCPUs (AMD EPYC, Intel Xeon).", "melt and quench of the film with PET-MAD, 16 runs (132 atoms): 725 to 1,643 s each on 4 vCPUs (AMD EPYC, Intel Xeon).", "relaxation of the sheet on the film with PET-MAD and D3, 16 runs (168 atoms): 582 to 965 s each on 4 vCPUs (AMD EPYC).", "r²SCAN+rVV10 relaxation of the stack in our DFT code, 16 runs (168 atoms): 53 to 144 s each on 16 vCPUs (AMD EPYC, Intel Xeon)."]}